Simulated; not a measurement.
{"formula": "HfTiMnRh", "space_group": "P4mm", "property": "relaxed structure and formation energy", "method": {"name": "r²SCAN", "program": "dft", "known_error": "On alloys and other crystals with few anions or none in our tests, it missed measured formation enthalpies by 0.05 eV per atom and volumes by 1.5% on average. Its competing phases and elements may have used any of our builds. Put on one zero, their energies agreed within 0.13 meV per atom in nine of ten, but about one magnetic run in fifty ended in another state."}, "notes": ["A learned potential took the relaxation's first steps, and DFT finished it. No distortion of lower symmetry was looked for, except any that an order of spins or orbitals brings, so the crystal may be unstable against one.", "The values with spin–orbit coupling rest on a further run, with no atom moved. All the others leave it out.", "The hull is built from a list of measured and predicted phases of these elements, in the same method. Most of those were relaxed by a learned potential and then loosely by DFT, which in a few left the potential's cell as it was.", "In our tests the cohesive energies of 22 transition metals missed by 0.4 eV per atom on average, and a compound carries its elements' errors in proportion.", "The states at the Fermi level are averaged over about 0.1 eV.", "Our list of phases has no other structure of this formula, so none was compared."], "structure": {"cell": {"a": 3.102, "c": 6.248}, "sites": [["Hf", "1a", 0, 0, 0], ["Ti", "1a", 0, 0, 0.4725], ["Mn", "1b", 0.5, 0.5, 0.2517], ["Rh", "1b", 0.5, 0.5, 0.7274]], "relaxed_in": "r²SCAN", "before_relaxation": {"source": "a calculated one from the Alexandria database", "space_group": "P4mm", "cell": {"a": 3.117, "c": 6.278}, "sites": [["Hf", "1a", 0, 0, 0], ["Ti", "1a", 0, 0, 0.4729], ["Mn", "1b", 0.5, 0.5, 0.252], ["Rh", "1b", 0.5, 0.5, 0.7278]]}}, "values": {"formation_energy_eV_per_atom": -0.535, "energy_above_hull_meV_per_atom": 31, "cohesive_energy_eV_per_atom": 5.46, "band_gap_eV": 0.0, "states_at_fermi_level_per_eV_per_atom": 0.19, "unenhanced_sommerfeld_coefficient_mJ_per_K2_per_mol_of_atoms": 0.44, "density_g_per_cm3": 10.61, "volume_Å3_per_atom": 15.03, "magnetic_order": "none", "formation_energy_with_spin_orbit_eV_per_atom": -0.54, "band_gap_with_spin_orbit_eV": 0.0, "states_at_fermi_level_with_spin_orbit_per_eV_per_atom": 0.19, "dimensions_of_bonding": 3, "is_polar": true, "nearest_neighbours_Å": {"Ti–Mn": 2.59, "Hf–Mn": 2.7, "Ti–Rh": 2.71}, "neighbours": {"Hf": "4 Mn at 2.70 Å, 4 Rh at 2.78 Å, 2 Ti at 2.95 and 3.30 Å and 4 Hf at 3.10 Å", "Ti": "4 Mn at 2.59 Å, 4 Rh at 2.71 Å, 2 Hf at 2.95 and 3.30 Å and 4 Ti at 3.10 Å", "Mn": "4 Ti at 2.59 Å, 4 Hf at 2.70 Å, 1 Rh at 2.97 Å and 4 Mn at 3.10 Å", "Rh": "4 Ti at 2.71 Å, 4 Hf at 2.78 Å, 1 Mn at 2.97 Å and 4 Rh at 3.10 Å"}, "lowest_mixture_of_other_formulas": [{"formula": "Ti2MnRh", "space_group": "P4/mmm", "share_of_atoms": 0.5, "formation_energy_eV_per_atom": -0.583, "structure_is_from": "OQMD"}, {"formula": "HfMn2", "space_group": "P6_3/mmc", "share_of_atoms": 0.188, "formation_energy_eV_per_atom": -0.192, "structure_is_from": "the Materials Project"}, {"formula": "Hf2Rh", "space_group": "I4/mmm", "share_of_atoms": 0.188, "formation_energy_eV_per_atom": -0.641, "structure_is_by_analogy": true}, {"formula": "HfRh", "space_group": "Cmcm", "share_of_atoms": 0.125, "formation_energy_eV_per_atom": -0.946, "structure_is_by_analogy": true}], "energy_above_that_mixture_meV_per_atom": 31}, "notes_on_the_results": {"notes": ["The formation energy is relative to hcp Hf, ω-Ti (lower in r²SCAN than its usual form), antiferromagnetic δ-Mn (lower in r²SCAN than its usual form) and fcc Rh.", "This is the lowest state found from 12 collinear starts. With the two compared states relaxed and with the full k-points, this state lies 183 meV per Mn below the state whose large Mn spins are parallel.", "It has no gap, as the valence and conduction bands overlap, by at least 0.63 eV.", "With spin–orbit coupling it has no gap, as the valence and conduction bands overlap by at least 0.56 eV. Without it there is none, as they overlap by at least 0.63 eV. The two overlaps come from different k-points, so a change in them needn't all be the coupling's."]}, "run_times": {"relaxation_and_ground_state": ["The learned potential PET-OMat, first guess at the structure, which DFT may not use (4 atoms): 10 s on 4 vCPUs (AMD EPYC).", "r²SCAN single point, 13 runs: from 5 s (4 atoms, 512 k-points, light settings) to 38 s (8 atoms, 256 k-points, spin-polarised, light settings) on 4 vCPUs, summing to 3.7 min.", "r²SCAN single point (16 atoms, 128 k-points, spin-polarised, light settings): 19 s on 16 vCPUs (AMD EPYC).", "r²SCAN relaxation, 2 runs (4 atoms): 12 s (576 k-points, 4 steps) and 31 s (512 k-points, spin-polarised, 7 steps) on 4 vCPUs (AMD EPYC).", "r²SCAN relaxation, 2 runs (4 atoms): 16 s (3,388 k-points, 5 steps) and 26 s (3,150 k-points, spin-polarised, 7 steps) on 16 vCPUs (AMD EPYC).", "r²SCAN single point, 2 runs (4 atoms, spin-polarised, light settings): 24 s (486 k-points) and 28 s (512 k-points) on 4 vCPUs (AMD EPYC).", "r²SCAN single point with band energies, 3 runs (4 atoms, 810 k-points): from 7 s (bands at 22 k-points) to 19 s (bands at 325 k-points) on 4 vCPUs, summing to 36 s.", "r²SCAN single point with band energies (4 atoms, 810 k-points, bands at 1,029 k-points): 10 s on 16 vCPUs (AMD EPYC).", "r²SCAN single point with density of states (4 atoms, 2,250 k-points): 18 s on 4 vCPUs (AMD EPYC).", "r²SCAN+SOC single point with density of states (4 atoms, 2,250 k-points): 26 s on 16 vCPUs (AMD EPYC).", "r²SCAN+SOC single point with band energies (4 atoms, 2,250 k-points, bands at 12 k-points): 16 s on 16 vCPUs (AMD EPYC).", "Together these used 56 vCPU-minutes."]}}